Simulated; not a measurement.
{"step": "Si–Si + H₂O → Si–OH + H–Si", "site": "a vacancy of O", "place": "1.3 Å into the amorphous SiO₂ from interface 2, amorphous InGaZnO₄ over amorphous SiO₂", "stack": "amorphous SiO₂ on amorphous InGaZnO₄", "series": ["the reactions of one O vacancy (at O99, a vacancy of O) in a stack of amorphous SiO₂ on amorphous InGaZnO₄, by the reagent", "the step Si–Si + H₂O → Si–OH + H–Si, at the O vacancy of amorphous SiO₂ in a stack of amorphous SiO₂ on amorphous InGaZnO₄, by its depth at interface 2, amorphous InGaZnO₄ over amorphous SiO₂"], "model": "The clean cell has 245 atoms and is 11.0 × 11.0 Å in the plane. It repeats 14 Å of amorphous InGaZnO₄ and 12 Å of amorphous SiO₂, with no vacuum. The periodic stack has 14 Å of amorphous InGaZnO₄ and 12 Å of amorphous SiO₂, with two abrupt interfaces and no hydrogen. Both glasses were melted and quenched together, with walls to keep their cations from mixing, on the learned potential NEP89, and then annealed on the learned potential PET-MAD, while a restraint kept the layers from polarising along the normal. This one was chosen from 8 that r²SCAN relaxed, by their energies, gaps, built-in fields and odd coordinations. r²SCAN aged it by keeping whichever of 644 local disturbances lowered it, and relaxed its atoms and its period at a fixed area. The disorder of so small a cell leaves a built-in field of about 0.6 V/nm in the amorphous SiO₂, in r²SCAN. It is one model of many possible local structures.", "method": "Plane-wave PAW DFT in our DFT code, with waves that fade out about a cutoff of 510 eV and end at 561, the one k-point (¼, ¼, ¼) and 0.01 eV of Gaussian smearing. A model of springs sketched routes for this step, with its possible partners and the sides from which they meet. A learned potential followed those, and proposed 4 routes. The meta-GGA r²SCAN took a single point at each one's top, and relaxed the ends of each, with all atoms free in a fixed lattice. It ran a climbing-image nudged elastic band of five inner images on 2 of them, and the one with about the lowest top is given, with a preference for the named bonds and for low ends. The screened hybrid HSE06 then relaxed that route's ends and band again. The values in the double range-separated hybrid HISS are single points on HSE06's structures. The values in r²SCAN+rVV10 and the GGA RPBE are single points on r²SCAN's structures. The periodic images of each stage's fitted dipole are removed by this study's own model of layered dielectrics. Every functional's start, top and end were solved with a search for lower electronic states. This is one step at one site of one model, and another mechanism can be lower. The energies have no vibrations, tunnelling or temperature.", "known_errors": "Against 10 measured activation energies of H₂'s reaction with dangling bonds and of the H's loss, with zero-point terms, HSE06 was 0.35 eV off on average (16% of their size). That missed our marks, but beat predicting no change between like cases. The others' mean misses were: HISS 0.36 eV (17%), r²SCAN 0.39 eV (18%). At the Si and Ge of a channel, its barriers counted from H₂ in the gas were on average 0.33 eV too low (21%), and its energies to free an H atom 0.48 eV too high (18%). Some of the measured barriers count from H₂ dissolved in the oxide, which could move that first error by 0.1 eV (6%) either way. Those are all in Si, SiGe, SiC or SiO₂, and no other material's, passivant's or step's energy was checked. In 162 cases drawn at random, a wider search from another seed found a top over 0.1 eV lower in r²SCAN for 11, by up to 1.05 eV (65% of its barrier). In 124 cases, VASP's r²SCAN barrier on the same structures differed by 0.01 eV on average (0.9%). A site alone was relaxed once from the clean stack's structure, with no search for lower forms. ", "notes": ["In HSE06 and r²SCAN an atom over 5 Å away moves by over 0.4 Å between the ends, so the energies may include a change in the stack itself.", "The two paths differ in whether Zn44–O89 and Zn51–O103 change, so some of the functionals' spread may come from that."], "conventions": "The reaction energy is the end's less the start's. Each is this route's own local minimum, with the reactants or the products side by side, and their lowest form can lie well under it. Atoms keep their numbers in the clean stack, but for added ones and the site's own H, which follow those, and z runs across the layers. Each near atom is given in one periodic image, so a bond may cross the cell's edge. An IAO charge is an atom's charge in our DFT code's intrinsic atomic orbitals.", "bonds_in_HSE06": {"broken": ["Zn44–O89", "Si152–Si154", "O246–H248"], "formed": ["In34–O103", "Si152–O246", "Si154–H248"]}, "barrier_eV": {"HSE06": 1.19, "HISS": 1.25}, "reverse_barrier_eV": {"HSE06": 2.16, "HISS": 2.43}, "reaction_energy_eV": {"HSE06": -0.97, "HISS": -1.19}, "agreement_of_the_functionals": {"spread_of_the_barrier": "0.11 eV, or 9% of HSE06's barrier", "all_give_the_reaction_energy_one_sign": true}, "paths": {"HSE06": {"distance_along_it_angstrom": [0.0, 1.21, 2.47, 3.62, 5.15, 6.86, 8.41], "uncorrected_energy_eV": [0.0, 0.11, 0.58, 1.19, -0.83, -0.93, -0.97], "lengths_angstrom": {"In34–O103": [2.72, 2.62, 2.44, 2.35, 2.31, 2.35, 2.34], "Zn44–O89": [2.25, 2.24, 2.31, 2.38, 2.41, 2.5, 2.56], "Si152–Si154": [2.45, 2.48, 2.62, 3.15, 3.64, 3.67, 3.73], "Si152–O246": [2.68, 2.35, 1.95, 1.79, 1.63, 1.63, 1.62], "Si154–H248": [3.39, 2.83, 2.57, 2.12, 1.43, 1.44, 1.43], "O246–H248": [0.96, 0.96, 0.97, 1.0, 1.95, 2.14, 2.18]}}}, "rates": {"about": "Estimates as (kT/h) exp(−barrier/kT), with any zero-point term above, and with no entropy or tunnelling. They are for atoms that already lie as at that end, so the supply of a reactant isn't in them. A barrier under 0.15 eV has none, nor has a path with no top between its ends, or an end that is held or that lies over a dip. The isotope ratio is from the harmonic partition functions of the modes above. An error of 0.1 eV is a factor of 18 at 125 °C, and of 6 at 400 °C.", "forward at 125 °C": {"log10_per_second": {"HSE06": -1.3, "HISS": -2.0}, "spread_in_decades": 1.4, "rate_over_that_with_D_for_every_moving_H": 1.8}, "forward at 400 °C": {"log10_per_second": {"HSE06": 4.7, "HISS": 4.3}, "spread_in_decades": 0.8, "rate_over_that_with_D_for_every_moving_H": 1.4}, "reverse at 125 °C": {"log10_per_second": {"HSE06": -14.4, "HISS": -17.9}, "spread_in_decades": 8.8, "rate_over_that_with_D_for_every_moving_H": 0.9}, "reverse at 400 °C": {"log10_per_second": {"HSE06": -3.0, "HISS": -5.1}, "spread_in_decades": 5.2, "rate_over_that_with_D_for_every_moving_H": 1.0}}, "electrons_in_HSE06": {"gap of amorphous InGaZnO₄, eV": 2.62, "start": {"iao_charges": {"O246": -0.77, "H247": 0.41, "H248": 0.4, "Si154": 1.3, "Si152": 1.4}, "localised orbitals over the valence edge of amorphous InGaZnO₄": [{"eV": 0.22, "spin": "both", "filling": 1.0, "largest_shares": {"Si154": 0.23, "Si152": 0.19, "O222": 0.11, "O217": 0.08}}]}, "top": {"iao_charges": {"O246": -0.66, "H247": 0.44, "H248": 0.38, "Si154": 0.97, "Si152": 1.71}, "localised orbitals over the valence edge of amorphous InGaZnO₄": [{"eV": 1.98, "spin": "both", "filling": 1.0, "largest_shares": {"Si154": 0.37, "H248": 0.16, "O71": 0.07, "O138": 0.06}}]}, "end": {"iao_charges": {"O246": -0.86, "H247": 0.4, "H248": -0.19, "Si154": 1.51, "Si152": 1.78}, "localised orbitals over the valence edge of amorphous InGaZnO₄": [{"eV": -0.5, "spin": "both", "filling": 1.0, "largest_shares": {"O246": 0.16, "H248": 0.08, "O71": 0.04, "O134": 0.03}}]}}, "ends_in_HSE06": {"start": [{"atom": "O246", "bonds_angstrom": {"H247": 0.959, "H248": 0.961}, "bond_angles_degrees": [107.0]}, {"atom": "H247", "bonds_angstrom": {"O246": 0.959}}, {"atom": "H248", "bonds_angstrom": {"O246": 0.961}}, {"atom": "Si154", "bonds_angstrom": {"O71": 1.653, "O138": 1.655, "O93": 1.655, "Si152": 2.453}, "bond_angles_degrees": [96.5, 99.2, 101.2, 110.7, 118.7, 128.0]}, {"atom": "Si152", "bonds_angstrom": {"O222": 1.658, "O217": 1.663, "O118": 1.678, "Si154": 2.453}, "bond_angles_degrees": [95.6, 100.7, 103.6, 106.4, 114.6, 133.5]}], "end": [{"atom": "O246", "bonds_angstrom": {"H247": 0.968, "Si152": 1.62}, "bond_angles_degrees": [119.4]}, {"atom": "H247", "bonds_angstrom": {"O246": 0.968}}, {"atom": "H248", "bonds_angstrom": {"Si154": 1.434}}, {"atom": "Si154", "bonds_angstrom": {"H248": 1.434, "O93": 1.613, "O71": 1.635, "O138": 1.638}, "bond_angles_degrees": [100.4, 104.9, 106.1, 112.7, 113.2, 119.0]}, {"atom": "Si152", "bonds_angstrom": {"O246": 1.62, "O222": 1.636, "O217": 1.649, "O118": 1.668}, "bond_angles_degrees": [100.8, 107.6, 108.5, 112.6, 113.3, 113.9]}]}, "near_atoms_in_HSE06_angstrom": {"start": {"H248": [0.66, 0.05, -1.79], "O246": [1.31, -0.06, -1.09], "H247": [1.72, -0.92, -1.23], "Si154": [-0.79, 1.54, 0.88], "Si152": [1.39, 0.6, 1.5], "O93": [-1.26, 1.48, -0.7], "O217": [2.29, 1.89, 0.94], "O138": [-2.25, 1.28, 1.61], "O118": [2.11, -0.9, 1.27], "O129": [-0.74, -3.12, -1.13], "O126": [1.32, 2.97, -1.17], "O222": [1.4, 0.7, 3.15], "O96": [0.14, 1.59, -3.13], "O211": [-1.84, -1.34, 2.82], "O71": [-0.61, 3.11, 1.38], "O240": [-0.29, -1.89, -3.38], "Si166": [-2.62, 1.99, -1.43], "Si160": [2.32, 3.24, 0.05], "Zn43": [-2.76, 0.25, 3.13], "Si173": [1.25, 2.68, -2.75], "Si150": [0.04, -3.2, -2.52], "O195": [-1.93, -3.51, 1.14], "O113": [1.61, -3.3, -2.13], "Si153": [2.45, -2.31, 2.04], "O213": [1.45, -2.42, 3.31], "Si156": [-2.31, -2.8, 2.55], "O84": [2.6, 2.07, -3.33], "O124": [1.81, 4.56, 0.86], "In29": [1.26, -0.81, 4.65], "O82": [-2.97, 3.45, -0.73], "In21": [-2.82, 3.34, 1.82], "Zn42": [-0.13, 3.97, 3.11], "O90": [4.05, 1.91, 3.01], "Zn59": [2.36, 2.02, 4.4], "O103": [4.06, -2.38, 2.46], "Zn44": [-3.77, 0.65, 5.98], "In34": [-5.34, -4.46, 1.76], "O89": [-4.32, 1.31, 8.06]}, "top, those over 0.1 Å from the start": {"H248": [0.0, 0.0, 0.0], "O246": [0.82, -0.54, 0.21], "H247": [1.17, -1.21, -0.4], "Si154": [-1.0, 1.7, 0.77], "Si152": [1.75, 0.33, 1.46], "O93": [-1.48, 1.69, -0.83], "O217": [2.38, 1.68, 0.8], "O138": [-2.51, 1.43, 1.47], "O118": [2.78, -1.01, 1.46], "O129": [-0.83, -3.02, -1.16], "O126": [1.28, 2.88, -1.16], "O222": [1.38, 0.52, 3.02], "O96": [0.06, 1.64, -3.17], "O71": [-0.86, 3.28, 1.31], "Si166": [-2.81, 2.13, -1.62], "Si160": [2.31, 3.13, 0.03], "Zn43": [-2.71, 0.3, 2.98], "Si173": [1.15, 2.72, -2.76], "Si153": [2.69, -2.5, 2.15], "O213": [1.55, -2.47, 3.28], "O84": [2.52, 2.19, -3.39], "O124": [1.79, 4.36, 0.96], "O82": [-3.19, 3.6, -1.03], "In21": [-2.97, 3.45, 1.89], "Zn42": [-0.21, 3.95, 3.06], "O90": [3.96, 1.83, 3.01], "O103": [4.24, -2.77, 2.73], "Zn44": [-3.73, 0.6, 5.89]}, "end, those over 0.1 Å from the start": {"H248": [0.06, 1.53, 1.06], "O246": [0.6, -0.56, 0.77], "H247": [-0.19, -0.8, 1.28], "Si154": [-1.16, 2.16, 0.64], "Si152": [1.85, 0.14, 1.53], "O93": [-1.52, 1.89, -0.91], "O217": [2.38, 1.51, 0.78], "O138": [-2.47, 1.63, 1.47], "O118": [2.96, -1.11, 1.52], "O129": [-0.87, -3.11, -1.13], "O126": [1.21, 2.84, -1.09], "O222": [1.53, 0.49, 3.09], "O96": [0.01, 1.62, -3.16], "O211": [-1.75, -1.29, 2.42], "O71": [-1.08, 3.7, 1.17], "Si166": [-2.88, 2.14, -1.73], "Si160": [2.31, 2.99, 0.08], "Zn43": [-2.67, 0.3, 2.82], "Si173": [1.1, 2.69, -2.7], "Si150": [-0.07, -3.19, -2.51], "O195": [-2.0, -3.67, 1.1], "O113": [1.49, -3.32, -2.13], "Si153": [2.73, -2.6, 2.16], "O213": [1.56, -2.52, 3.28], "Si156": [-2.24, -2.8, 2.45], "O84": [2.48, 2.15, -3.3], "O124": [1.82, 4.18, 1.11], "In29": [1.35, -0.88, 4.66], "O82": [-3.39, 3.58, -1.24], "In21": [-3.07, 3.61, 2.03], "Zn42": [-0.22, 4.03, 3.02], "O90": [3.98, 1.83, 3.0], "O103": [4.26, -2.89, 2.84], "Zn44": [-3.71, 0.56, 5.77]}}, "run_times": ["r²SCAN relaxation in our DFT code (245 atoms): 102 s on 16 vCPUs (AMD EPYC).", "r²SCAN single point with a search for lower states in our DFT code, 5 runs (244 to 247 atoms): 126 to 428 s each on 16 vCPUs (AMD EPYC, Intel Xeon).", "sketches of the reaction's routes from a model of springs: 5 s on 2 vCPUs (AMD EPYC).", "searches for saddles and their ends with a learned potential, and not DFT (247 atoms): 101 s on one shared H100.", "r²SCAN single point in our DFT code, 4 runs (247 atoms): 40 to 112 s each on 16 vCPUs (AMD EPYC, Intel Xeon).", "r²SCAN relaxation of a reaction's end in our DFT code, 9 runs (244 to 247 atoms): 125 to 413 s each on 16 vCPUs (AMD EPYC, Intel Xeon).", "r²SCAN elastic band in our DFT code, 2 runs (247 atoms): 946 to 1,191 s each on 16 vCPUs (AMD EPYC).", "HSE06 relaxation in our DFT code (245 atoms): 22 s on one H200.", "HSE06 single point with a search for lower states in our DFT code, 5 runs (244 to 247 atoms): 33 to 43 s each on one H200.", "HSE06 relaxation of a reaction's end in our DFT code, 2 runs (247 atoms): 14 to 18 s each on one H200.", "HSE06 elastic band in our DFT code (247 atoms): 155 s on one H200.", "HSE06 relaxation of a reaction's end in our DFT code (244 atoms): 844 s on 16 vCPUs (Intel Xeon).", "HISS single point with a search for lower states in our DFT code, 5 runs (244 to 247 atoms): 52 to 79 s each on one H200.", "RPBE single point with a search for lower states in our DFT code, 5 runs (244 to 247 atoms): 87 to 189 s each on 16 vCPUs (AMD EPYC, Intel Xeon).", "r²SCAN+rVV10 single point with a search for lower states in our DFT code, 5 runs (244 to 247 atoms): 107 to 322 s each on 16 vCPUs (AMD EPYC, Intel Xeon).", "r²SCAN displacements of hydrogen in our DFT code, 3 runs (247 atoms): 143 to 217 s each on 16 vCPUs (AMD EPYC, Intel Xeon)."]}